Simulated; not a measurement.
{"formula": "Y3InO", "space_group": "Ama2", "property": "relaxed structure and formation energy", "method": {"name": "r²SCAN+rVV10", "program": "dft", "known_error": "On compounds with a large volume per atom in our tests, it missed measured formation enthalpies by 0.06 eV per atom and volumes by 1.7% on average. Its competing phases and elements may have used one too. Put on one zero, their energies agreed within 0.13 meV per atom in nine of ten, but about one magnetic run in fifty ended in another state."}, "notes": ["A learned potential took the relaxation's first steps, and DFT finished it. No distortion of lower symmetry was looked for, except any that an order of spins or orbitals brings, so the crystal may be unstable against one.", "The hull is built from a list of measured and predicted phases of these elements, in the same method. Most of those were relaxed by a learned potential and then loosely by DFT, which in a few left the potential's cell as it was.", "In our tests the cohesive energies of 22 transition metals missed by 0.4 eV per atom on average, and a compound carries its elements' errors in proportion.", "The states at the Fermi level are averaged over about 0.1 eV.", "A label such as Y1 counts that element's sites, in the structure's order."], "values": {"formation_energy_eV_per_atom": -1.574, "energy_above_hull_meV_per_atom": 39, "cohesive_energy_eV_per_atom": 5.28, "band_gap_eV": 0.0, "states_at_fermi_level_per_eV_per_atom": 0.38, "unenhanced_sommerfeld_coefficient_mJ_per_K2_per_mol_of_atoms": 0.89, "density_g_per_cm3": 5.2, "volume_Å3_per_atom": 25.37, "magnetic_order": "none", "dimensions_of_bonding": 3, "is_polar": true, "nearest_neighbours_Å": {"Y–O": 2.16, "Y–In": 3.22}, "neighbours": {"Y1": "4 In (2 at 3.22, 1 at 3.55 and 1 at 3.58 Å) and 7 Y at 3.50 to 3.73 Å", "Y2": "2 O at 2.16 Å (76° apart), 4 In (1 at 3.32, 2 at 3.38 and 1 at 3.74 Å) and 7 Y at 3.45 to 3.64 Å", "Y3": "2 O at 2.20 Å (75° apart), 10 Y at 3.45 to 3.73 Å and 2 In at 3.55 Å", "In": "10 Y at 3.22 to 3.74 Å", "O": "4 Y (2 at 2.16 and 2 at 2.20 Å) [OY₄ tetrahedron, angles 104 to 113°]"}, "lowest_mixture_of_other_formulas": [{"formula": "Y2In", "space_group": "P6_3/mmc", "share_of_atoms": 0.6, "formation_energy_eV_per_atom": -0.504, "structure_is_from": "the Materials Project"}, {"formula": "Y2O3", "space_group": "Ia-3", "share_of_atoms": 0.333, "formation_energy_eV_per_atom": -3.922, "structure_is_from": "the Materials Project"}, {"formula": "Y", "share_of_atoms": 0.067}], "energy_above_that_mixture_meV_per_atom": 36}, "structure": {"cell": {"a": 5.349, "b": 11.062, "c": 8.576}, "sites": [["Y", "4b", 0.25, 0.1056, 0], ["Y", "4b", 0.25, 0.1094, 0.4083], ["Y", "4b", 0.25, 0.3924, 0.1969], ["In", "4b", 0.25, 0.3185, 0.6857], ["O", "4a", 0, 0, 0.5474]], "relaxed_in": "r²SCAN+rVV10", "before_relaxation": {"source": "a calculated one from the Alexandria database", "space_group": "Ama2", "cell": {"a": 5.421, "b": 11.105, "c": 8.608}, "sites": [["Y", "4b", 0.25, 0.1056, 0], ["Y", "4b", 0.25, 0.11, 0.4091], ["Y", "4b", 0.25, 0.3921, 0.1986], ["In", "4b", 0.25, 0.3205, 0.6846], ["O", "4a", 0, 0, 0.5488]]}}, "notes_on_the_results": {"notes": ["The formation energy is relative to hcp Y (ferromagnetic in r²SCAN+rVV10, unlike the real metal; the moments lower it by about 40 meV per atom), fcc In and O₂ molecules.", "The crystal lies 39 meV per atom above another structure of this formula, one built by analogy with a form of Pr₃InO, in space group Pm-3m. That structure has a formation energy of −1.613 eV per atom and 21.5 Å³ per atom, and is listed with 5 atoms in its primitive cell. On its own mesh of k-points, that structure's gap is zero in r²SCAN+rVV10.", "No lower state came from starting with parallel or opposed spins."]}, "run_times": {"relaxation_and_ground_state": ["The learned potential PET-MAD, first guess at the structure, which DFT may not use (10 atoms): 16 s on 4 vCPUs (AMD EPYC).", "r²SCAN+rVV10 single point, 2 runs (10 atoms): 13 s (128 k-points, light settings) and 33 s (48 k-points, spin-polarised) on 4 vCPUs (AMD EPYC).", "r²SCAN+rVV10 single point, 9 runs: from 12 s (10 atoms, 360 k-points) to 93 s (20 atoms, 64 k-points, spin-polarised, light settings) on 16 vCPUs (AMD EPYC), summing to 5.2 min.", "r²SCAN+rVV10 relaxation (10 atoms, 180 k-points, 6 steps): 19 s on 16 vCPUs (AMD EPYC).", "r²SCAN+rVV10 single point with band energies (10 atoms, 192 k-points, bands at 144 k-points): 17 s on 16 vCPUs (AMD EPYC).", "Together these used 97 vCPU-minutes."]}}